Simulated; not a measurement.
{"material": "CuAu(101) on YOF(0001) (rhombohedral oxyfluoride structure)", "family": "metal films on oxides and halides", "design": {"metal": "CuAu(101)", "substrate": "YOF(0001)"}, "interface": "CuAu(101) on YOF(0001) (rhombohedral oxyfluoride structure)", "metal_structure": "L1₀", "model": "A clean film on a clean face, at 0 K. It is strained to a common cell with at least six of its atoms to a layer, and never to a smaller one or a multiple of that, even where the two lattices match, so it usually meets the face at many different sites. The work of adhesion is the work to part them, or twice the metal's surface energy if that is less. The contact angle follows from it by the Young–Dupré equation.", "method": "r²SCAN+rVV10 with PAW at 450 eV, in the DFT code. The learned potential PET-MAD searched for the face's reconstruction and the film's placing, and DFT relaxed the lowest that it found, with the ceramic's lower half held and the film's outer layers rigid. There is no dipole correction. Each material's crystal and surface energy, and an insulator's band edges, were calculated once beforehand, and aren't among this design's timed runs.", "check_against_measurements": {"summary": "The work of adhesion was compared with published wetting, mostly read at second hand (Harding 1970, Ogino 1973, Li 1992, Gladkikh 2015, and others). Nearly all is of liquid drops, whose works were divided by 0.78, the median ratio of the liquids' measured tensions to the calculated surface energies. On 46 pairs, changes were 0.73 J/m² off, against 0.84 for predicting none, but changes of substrate alone were no better than predicting none, and Fe, Co and Ni on silica came out about 1 J/m² too low. So the least change is supported only for a change of metal. A single contact angle, fitted to all pairs, does better, at 0.60. Pairs that reacted in the laboratory were left out, though some are allowed here, such as Ti on MgO. The angle was not scored, and the height and the barrier are unchecked. Three pairs that were found later, on Y₂O₃ and BaTiO₃, were missed by 0.4 to 0.6 J/m², and leave those figures nearly as they are. Only 16 of the listed crystals were compared, so the rest are unchecked, as are films of Sb, Bi and compounds.", "properties": {"work of adhesion": {"bar": "missed, with an error in a change of 0.73 J/m² where at most 0.45 was allowed, and 73% of signs right where 80% were needed", "least_change_taken_as_resolved": "0.8 J/m²"}}, "failed": {"a work of adhesion's change between two substrates": "an error in a change of 0.68 J/m², against a bar of 0.45 and 0.60 for predicting no change"}}, "known_limit": "The work to part is the strained film's, while the metal's surface energy is the unstrained one. The contact angle, the cap on the work of adhesion and any interface energy therefore mix the two, and may be biased where the strain changes the film's area by over 5%, as it does in this cell. The size of that bias wasn't calculated.", "warnings": ["The film is perfectly ordered, and none of its elements is let gather at a face. Its contact angle is only formal."], "work_of_adhesion_J_per_m2": 0.47, "work_to_part_J_per_m2": 0.47, "work_to_part_before_sides_relax_J_per_m2": 0.49, "work_to_part_by_PET_MAD_J_per_m2": 0.22, "given_back_as_sides_relax_J_per_m2": {"film": 0.01, "ceramic": 0.02}, "contact_angle_degrees": 132, "metal_surface_energy_J_per_m2": 1.41, "ceramic_surface_energy_mean_of_both_faces_J_per_m2": 0.68, "first_layer_above_highest_ceramic_atom_angstrom": 2.47, "first_layer_to_nearest_ceramic_atom": {"Au–F": {"least_angstrom": 2.68, "mean_angstrom": 2.98, "film_atoms": 9, "film_atoms_near_the_least": 5, "near_means_within_angstrom": 0.35}, "Au–Y": {"least_angstrom": 3.62, "mean_angstrom": 3.87, "film_atoms": 9, "film_atoms_near_the_least": 6, "near_means_within_angstrom": 0.35}, "Au–O": {"least_angstrom": 4.14, "mean_angstrom": 4.39, "film_atoms": 9, "film_atoms_near_the_least": 7, "near_means_within_angstrom": 0.35}, "Cu–F": {"least_angstrom": 2.42, "mean_angstrom": 2.91, "film_atoms": 9, "film_atoms_near_the_least": 4, "near_means_within_angstrom": 0.35}, "Cu–Y": {"least_angstrom": 3.76, "mean_angstrom": 3.91, "film_atoms": 9, "film_atoms_near_the_least": 8, "near_means_within_angstrom": 0.35}, "Cu–O": {"least_angstrom": 4.25, "mean_angstrom": 4.42, "film_atoms": 9, "film_atoms_near_the_least": 9, "near_means_within_angstrom": 0.35}}, "in_the_top_angstrom_of_a_cell_of_the_bare_face": "1 F", "area_angstrom2": 124.1, "film_principal_strains": [0.0405, 0.027], "angle_as_laid_between_film_shortest_in_plane_bond_and_face_shortest_repeat_degrees": 19.1, "k_mesh": [4, 2, 1], "electron_barrier_with_HSE06_edges_eV": 3.52, "ceramic_HSE06_gap_on_its_mesh_eV": 6.66, "barrier_range_over_the_middle_atoms_eV": 0.12, "barrier_definition": "The bulk's HSE06 conduction edge, lined up on the electrostatic potential at the slab's middle atoms, less the slab's r²SCAN+rVV10 Fermi level. The range is the span of those atoms' line-ups. That span is between single sites of a thin, relaxed slab, and isn't the mean's error. In 173 test designs the innermost atoms alone moved the mean by at most about 0.25 eV.", "bulk_HSE06_and_r2SCAN_edges_seconds_on_16_CPUs": 13, "crystals": ["YOF is indexed in R-3m, with a = 3.786 Å, c = 18.834 Å, as DFT relaxed it. It started from the Crystallography Open Database's entry 2106385, which PET-MAD relaxed first.", "CuAu is indexed in P4/mmm, with a = 2.845 Å, c = 3.533 Å, as DFT relaxed it. It started from the Crystallography Open Database's entry 9004223, which PET-MAD relaxed first."], "structure_relaxed_by_PET_MAD": {"cell_angstrom": [[-3.786, 6.558, 0.0], [-15.144, -6.558, 0.0], [0.0, 0.0, 31.323]], "elements": ["F", "F", "F", "F", "F", "F", "F", "F", "F", "F", "Y", "Y", "Y", "Y", "Y", "Y", "Y", "Y", "Y", "Y", "O", "O", "O", "O", "O", "O", "O", "O", "O", "O", "O", "O", "O", "O", "O", "O", "O", "O", "O", "O", "Y", "Y", "Y", "Y", "Y", "Y", "Y", "Y", "Y", "Y", "F", "F", "F", "F", "F", "F", "F", "F", "F", "F", "F", "F", "F", "F", "F", "F", "F", "F", "F", "F", "Y", "Y", "Y", "Y", "Y", "Y", "Y", "Y", "Y", "Y", "O", "O", "O", "O", "O", "O", "O", "O", "O", "O", "O", "O", "O", "O", "O", "O", "O", "O", "O", "O", "Y", "Y", "Y", "Y", "Y", "Y", "Y", "Y", "Y", "Y", "F", "F", "F", "F", "F", "F", "F", "F", "F", "F", "Cu", "Cu", "Cu", "Cu", "Cu", "Cu", "Cu", "Cu", "Cu", "Au", "Au", "Au", "Au", "Au", "Au", "Au", "Au", "Au", "Cu", "Cu", "Cu", "Cu", "Cu", "Cu", "Cu", "Cu", "Cu", "Au", "Au", "Au", "Au", "Au", "Au", "Au", "Au", "Au", "Cu", "Cu", "Cu", "Cu", "Cu", "Cu", "Cu", "Cu", "Cu", "Au", "Au", "Au", "Au", "Au", "Au", "Au", "Au", "Au", "Cu", "Cu", "Cu", "Cu", "Cu", "Cu", "Cu", "Cu", "Cu", "Au", "Au", "Au", "Au", "Au", "Au", "Au", "Au", "Au"], "positions_angstrom": [[-15.145, -0.001, 5.5], [-13.252, -3.28, 5.5], [-11.359, -0.001, 5.5], [-9.466, 3.278, 5.5], [-9.466, -3.28, 5.5], [-7.573, -0.001, 5.5], [-5.68, 3.278, 5.5], [-3.787, -0.001, 5.5], [-1.894, 3.278, 5.5], [-3.787, 6.556, 5.5], [-13.252, 1.092, 6.562], [-11.358, -2.187, 6.562], [-9.466, 1.092, 6.562], [-7.572, 4.37, 6.562], [-7.572, -2.187, 6.562], [-5.68, 1.092, 6.562], [-3.786, 4.37, 6.562], [-1.894, 1.092, 6.562], [-15.144, -2.187, 6.562], [-13.252, -5.466, 6.562], [-11.359, 2.185, 7.126], [-9.466, -1.094, 7.126], [-7.573, 2.185, 7.126], [-5.68, 5.464, 7.126], [-5.68, -1.094, 7.126], [-3.787, 2.185, 7.126], [-17.038, -1.094, 7.126], [-15.145, -4.373, 7.126], [-13.252, -1.094, 7.126], [-11.359, -4.373, 7.126], [-13.251, 1.092, 8.813], [-11.358, -2.187, 8.813], [-9.465, 1.092, 8.813], [-7.572, 4.371, 8.813], [-7.572, -2.187, 8.813], [-5.679, 1.092, 8.813], [-3.786, 4.371, 8.813], [-1.893, 1.092, 8.813], [-15.144, -2.187, 8.813], [-13.251, -5.465, 8.813], [-11.358, 2.185, 9.375], [-9.465, -1.094, 9.375], [-7.572, 2.185, 9.375], [-5.679, 5.464, 9.375], [-5.679, -1.094, 9.375], [-3.786, 2.185, 9.375], [-17.037, -1.094, 9.375], [-15.144, -4.372, 9.375], [-13.251, -1.094, 9.375], [-11.358, -4.372, 9.375], [-15.144, 0.0, 10.426], [-13.251, -3.279, 10.426], [-11.358, 0.0, 10.426], [-9.465, 3.279, 10.426], [-9.465, -3.279, 10.426], [-7.572, 0.0, 10.426], [-5.679, 3.279, 10.426], [-3.786, 0.0, 10.426], [-1.893, 3.279, 10.426], [0.0, 0.0, 10.426], [-11.351, 2.182, 11.837], [-9.464, -1.093, 11.838], [-7.57, 2.182, 11.832], [-5.682, 5.466, 11.832], [-5.681, -1.095, 11.833], [-3.792, 2.188, 11.841], [-17.034, -1.09, 11.838], [-15.151, -4.364, 11.839], [-13.249, -1.084, 11.838], [-11.356, -4.369, 11.835], [-15.144, 0.015, 12.868], [-13.247, -3.277, 12.866], [-11.358, 0.002, 12.866], [-9.46, 3.274, 12.862], [-9.462, -3.274, 12.871], [-7.574, -0.016, 12.87], [-5.684, 3.28, 12.857], [-3.793, -0.007, 12.866], [-1.896, 3.284, 12.863], [-3.79, 6.568, 12.865], [-13.246, 1.106, 13.449], [-11.36, -2.188, 13.442], [-9.45, 1.086, 13.451], [-7.572, 4.37, 13.436], [-7.567, -2.195, 13.444], [-5.695, 1.083, 13.447], [-3.79, 4.386, 13.437], [-1.908, 1.088, 13.442], [-15.135, -2.174, 13.447], [-13.256, -5.459, 13.439], [-15.148, 0.041, 15.149], [-13.241, -3.295, 15.158], [-11.349, -0.002, 15.133], [-9.462, 3.282, 15.138], [-9.458, -3.252, 15.163], [-7.574, -0.048, 15.19], [-5.678, 3.274, 15.123], [-3.809, -0.014, 15.155], [-1.894, 3.275, 15.125], [-3.787, 6.591, 15.15], [-13.24, 1.102, 15.703], [-11.366, -2.178, 15.701], [-9.465, 1.088, 15.696], [-7.562, 4.363, 15.698], [-7.554, -2.216, 15.712], [-5.685, 1.1, 15.686], [-3.786, 4.378, 15.675], [-1.909, 1.101, 15.695], [-15.146, -2.175, 15.682], [-13.258, -5.46, 15.703], [-11.318, 2.166, 16.753], [-9.604, -1.068, 16.938], [-7.564, 2.178, 16.718], [-5.655, 5.455, 16.746], [-5.656, -1.189, 16.925], [-3.822, 2.193, 16.73], [-17.027, -1.102, 16.71], [-15.178, -4.3, 16.838], [-13.271, -1.079, 16.723], [-11.27, -4.33, 16.889], [-24.438, -1.741, 19.189], [-13.873, 5.502, 19.179], [-19.333, 0.325, 19.363], [-23.955, 1.114, 19.373], [-28.617, 1.831, 19.354], [-14.356, 2.491, 19.201], [-18.918, 3.188, 19.278], [-23.548, 3.984, 19.373], [-18.496, 6.17, 19.35], [-21.922, -0.698, 19.287], [-26.558, 0.077, 19.297], [-16.887, 1.4, 19.294], [-21.488, 2.176, 19.304], [-26.166, 2.985, 19.302], [-27.005, -2.892, 19.293], [-16.488, 4.349, 19.294], [-21.094, 5.06, 19.301], [-16.067, 7.298, 19.287], [-22.566, -2.105, 21.428], [-27.18, -1.384, 21.421], [-17.49, 0.039, 21.448], [-22.14, 0.788, 21.444], [-26.776, 1.538, 21.446], [-12.442, 2.244, 21.438], [-17.062, 2.966, 21.437], [-21.712, 3.708, 21.442], [-16.649, 5.885, 21.435], [-24.665, -0.313, 21.451], [-29.281, 0.398, 21.436], [-19.6, 1.88, 21.47], [-24.257, 2.612, 21.481], [-25.071, -3.185, 21.433], [-14.518, 4.063, 21.377], [-19.165, 4.769, 21.44], [-20.037, -1.032, 21.48], [-14.963, 1.167, 21.454], [-25.281, -1.702, 23.606], [-14.764, 5.584, 23.606], [-20.233, 0.484, 23.606], [-24.86, 1.213, 23.606], [-29.487, 1.941, 23.606], [-15.185, 2.67, 23.606], [-19.812, 3.399, 23.606], [-24.439, 4.127, 23.606], [-19.391, 6.313, 23.606], [-22.757, -0.609, 23.606], [-27.384, 0.12, 23.606], [-17.709, 1.577, 23.606], [-22.336, 2.306, 23.606], [-26.963, 3.034, 23.606], [-12.661, 3.763, 23.606], [-17.288, 4.492, 23.606], [-21.915, 5.22, 23.606], [-16.867, 7.406, 23.606], [-23.46, -1.988, 25.822], [-28.087, -1.26, 25.822], [-18.412, 0.197, 25.822], [-23.039, 0.926, 25.822], [-27.667, 1.655, 25.822], [-13.364, 2.383, 25.822], [-17.991, 3.112, 25.822], [-22.619, 3.84, 25.822], [-17.571, 6.026, 25.822], [-25.563, -0.167, 25.822], [-15.047, 7.119, 25.822], [-20.515, 2.019, 25.822], [-25.143, 2.748, 25.822], [-25.984, -3.081, 25.822], [-15.467, 4.205, 25.822], [-20.095, 4.934, 25.822], [-20.936, -0.895, 25.822], [-15.888, 1.29, 25.822]]}, "structure_relaxed_by_DFT": {"cell_angstrom": [[-3.786, 6.558, 0.0], [-15.144, -6.558, 0.0], [0.0, 0.0, 31.323]], "elements": ["F", "F", "F", "F", "F", "F", "F", "F", "F", "F", "Y", "Y", "Y", "Y", "Y", "Y", "Y", "Y", "Y", "Y", "O", "O", "O", "O", "O", "O", "O", "O", "O", "O", "O", "O", "O", "O", "O", "O", "O", "O", "O", "O", "Y", "Y", "Y", "Y", "Y", "Y", "Y", "Y", "Y", "Y", "F", "F", "F", "F", "F", "F", "F", "F", "F", "F", "F", "F", "F", "F", "F", "F", "F", "F", "F", "F", "Y", "Y", "Y", "Y", "Y", "Y", "Y", "Y", "Y", "Y", "O", "O", "O", "O", "O", "O", "O", "O", "O", "O", "O", "O", "O", "O", "O", "O", "O", "O", "O", "O", "Y", "Y", "Y", "Y", "Y", "Y", "Y", "Y", "Y", "Y", "F", "F", "F", "F", "F", "F", "F", "F", "F", "F", "Cu", "Cu", "Cu", "Cu", "Cu", "Cu", "Cu", "Cu", "Cu", "Au", "Au", "Au", "Au", "Au", "Au", "Au", "Au", "Au", "Cu", "Cu", "Cu", "Cu", "Cu", "Cu", "Cu", "Cu", "Cu", "Au", "Au", "Au", "Au", "Au", "Au", "Au", "Au", "Au", "Cu", "Cu", "Cu", "Cu", "Cu", "Cu", "Cu", "Cu", "Cu", "Au", "Au", "Au", "Au", "Au", "Au", "Au", "Au", "Au", "Cu", "Cu", "Cu", "Cu", "Cu", "Cu", "Cu", "Cu", "Cu", "Au", "Au", "Au", "Au", "Au", "Au", "Au", "Au", "Au"], "positions_angstrom": [[-15.145, -0.001, 5.5], [-13.252, -3.28, 5.5], [-11.359, -0.001, 5.5], [-9.466, 3.278, 5.5], [-9.466, -3.28, 5.5], [-7.573, -0.001, 5.5], [-5.68, 3.278, 5.5], [-3.787, -0.001, 5.5], [-1.894, 3.278, 5.5], [-3.787, 6.556, 5.5], [-13.252, 1.092, 6.562], [-11.358, -2.187, 6.562], [-9.466, 1.092, 6.562], [-7.572, 4.37, 6.562], [-7.572, -2.187, 6.562], [-5.68, 1.092, 6.562], [-3.786, 4.37, 6.562], [-1.894, 1.092, 6.562], [-15.144, -2.187, 6.562], [-13.252, -5.466, 6.562], [-11.359, 2.185, 7.126], [-9.466, -1.094, 7.126], [-7.573, 2.185, 7.126], [-5.68, 5.464, 7.126], [-5.68, -1.094, 7.126], [-3.787, 2.185, 7.126], [-17.038, -1.094, 7.126], [-15.145, -4.373, 7.126], [-13.252, -1.094, 7.126], [-11.359, -4.373, 7.126], [-13.251, 1.092, 8.813], [-11.358, -2.187, 8.813], [-9.465, 1.092, 8.813], [-7.572, 4.371, 8.813], [-7.572, -2.187, 8.813], [-5.679, 1.092, 8.813], [-3.786, 4.371, 8.813], [-1.893, 1.092, 8.813], [-15.144, -2.187, 8.813], [-13.251, -5.465, 8.813], [-11.358, 2.185, 9.375], [-9.465, -1.094, 9.375], [-7.572, 2.185, 9.375], [-5.679, 5.464, 9.375], [-5.679, -1.094, 9.375], [-3.786, 2.185, 9.375], [-17.037, -1.094, 9.375], [-15.144, -4.372, 9.375], [-13.251, -1.094, 9.375], [-11.358, -4.372, 9.375], [-15.144, 0.0, 10.426], [-13.251, -3.279, 10.426], [-11.358, 0.0, 10.426], [-9.465, 3.279, 10.426], [-9.465, -3.279, 10.426], [-7.572, 0.0, 10.426], [-5.679, 3.279, 10.426], [-3.786, 0.0, 10.426], [-1.893, 3.279, 10.426], [0.0, 0.0, 10.426], [-11.354, 2.182, 11.795], [-9.465, -1.094, 11.796], [-7.57, 2.182, 11.793], [-5.681, 5.464, 11.792], [-5.68, -1.095, 11.793], [-3.79, 2.186, 11.798], [-17.034, -1.092, 11.795], [-15.148, -4.368, 11.796], [-13.25, -1.089, 11.797], [-11.357, -4.372, 11.794], [-15.144, 0.011, 12.843], [-13.247, -3.281, 12.841], [-11.358, -0.002, 12.839], [-9.462, 3.276, 12.838], [-9.461, -3.275, 12.845], [-7.572, -0.015, 12.844], [-5.682, 3.278, 12.834], [-3.789, -0.006, 12.84], [-1.894, 3.279, 12.836], [-3.786, 6.566, 12.842], [-13.246, 1.102, 13.41], [-11.36, -2.191, 13.406], [-9.454, 1.088, 13.408], [-7.571, 4.371, 13.4], [-7.568, -2.194, 13.406], [-5.689, 1.084, 13.409], [-3.786, 4.382, 13.4], [-1.902, 1.088, 13.406], [-15.138, -2.179, 13.407], [-13.254, -5.462, 13.405], [-15.148, 0.03, 15.093], [-13.244, -3.294, 15.101], [-11.352, -0.006, 15.08], [-9.462, 3.284, 15.085], [-9.458, -3.257, 15.104], [-7.576, -0.04, 15.119], [-5.677, 3.275, 15.073], [-3.798, -0.011, 15.099], [-1.895, 3.27, 15.076], [-3.785, 6.583, 15.101], [-13.241, 1.099, 15.662], [-11.364, -2.183, 15.661], [-9.465, 1.088, 15.65], [-7.563, 4.364, 15.657], [-7.559, -2.207, 15.676], [-5.683, 1.093, 15.649], [-3.785, 4.373, 15.639], [-1.905, 1.097, 15.659], [-15.144, -2.181, 15.642], [-13.253, -5.46, 15.673], [-11.32, 2.168, 16.662], [-9.568, -1.073, 16.806], [-7.567, 2.179, 16.629], [-5.652, 5.454, 16.669], [-5.657, -1.153, 16.789], [-3.821, 2.193, 16.659], [-17.022, -1.108, 16.631], [-15.175, -4.315, 16.746], [-13.276, -1.086, 16.644], [-11.284, -4.343, 16.76], [-24.366, -1.793, 19.218], [-13.798, 5.495, 19.188], [-19.248, 0.314, 19.33], [-23.88, 1.11, 19.346], [-28.524, 1.816, 19.339], [-14.25, 2.484, 19.234], [-18.826, 3.195, 19.275], [-23.46, 3.963, 19.35], [-18.406, 6.162, 19.319], [-21.887, -0.703, 19.26], [-26.492, 0.047, 19.261], [-16.813, 1.406, 19.277], [-21.415, 2.169, 19.271], [-26.087, 2.974, 19.267], [-26.947, -2.897, 19.271], [-16.399, 4.336, 19.266], [-21.022, 5.06, 19.269], [-15.986, 7.285, 19.264], [-22.554, -2.105, 21.393], [-27.156, -1.383, 21.395], [-17.473, 0.035, 21.41], [-22.12, 0.792, 21.406], [-26.76, 1.533, 21.399], [-12.427, 2.24, 21.404], [-17.041, 2.967, 21.408], [-21.697, 3.704, 21.403], [-16.628, 5.877, 21.403], [-24.652, -0.303, 21.412], [-29.269, 0.407, 21.403], [-19.588, 1.875, 21.422], [-24.253, 2.616, 21.436], [-25.064, -3.192, 21.402], [-14.501, 4.067, 21.359], [-19.152, 4.773, 21.397], [-20.03, -1.031, 21.426], [-14.954, 1.155, 21.417], [-25.327, -1.695, 23.538], [-14.81, 5.591, 23.538], [-20.279, 0.491, 23.538], [-24.906, 1.22, 23.538], [-29.534, 1.948, 23.538], [-15.231, 2.677, 23.538], [-19.858, 3.405, 23.538], [-24.486, 4.134, 23.538], [-19.438, 6.32, 23.538], [-22.803, -0.602, 23.538], [-27.43, 0.127, 23.538], [-17.755, 1.584, 23.538], [-22.382, 2.312, 23.538], [-27.01, 3.041, 23.538], [-12.707, 3.77, 23.538], [-17.334, 4.498, 23.538], [-21.962, 5.227, 23.538], [-16.914, 7.413, 23.538], [-23.506, -1.982, 25.754], [-28.134, -1.253, 25.754], [-18.458, 0.204, 25.754], [-23.086, 0.933, 25.754], [-27.713, 1.662, 25.754], [-13.41, 2.39, 25.754], [-18.038, 3.119, 25.754], [-22.665, 3.847, 25.754], [-17.617, 6.033, 25.754], [-25.61, -0.16, 25.754], [-15.093, 7.126, 25.754], [-20.562, 2.026, 25.754], [-25.189, 2.754, 25.754], [-26.03, -3.074, 25.754], [-15.514, 4.212, 25.754], [-20.141, 4.94, 25.754], [-20.982, -0.889, 25.754], [-15.934, 1.297, 25.754]]}, "run_times": ["search of a film's placings with PET-MAD (192 atoms): 96 s on 16 vCPUs (AMD EPYC).", "r²SCAN+rVV10 relaxation of a slab, 5 runs (72 to 192 atoms): 67 to 984 s each on 16 vCPUs (AMD EPYC).", "r²SCAN+rVV10 levels of a slab (192 atoms): 293 s on 16 vCPUs (AMD EPYC)."]}